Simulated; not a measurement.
{"material": "amorphous Ti₀.₉Mg₀.₁O₁.₉ on GaN", "family": "amorphous insulators on GaN and silicon carbide", "design": {"channel": "GaN", "host": "Ti", "guest": "Mg", "share": 0.1, "nitrogen": 0}, "what": "one periodic stack of amorphous Ti₀.₉Mg₀.₁O₁.₉ and GaN(0001), with two interfaces", "formula": "Ga120Mg4Ti35H18N120O83", "method": "Quenched from the melt with the learned potential PET-MAD, and partly relaxed in r²SCAN with the channel's inner planes held. The barriers use this stack's line-up, HSE06 edges for the channel, and dielectric-dependent PBE0 edges for the vibrating glass. The channel is two mirrored halves, whose backs are capped with hydrogen and face each other across a gap.", "check_against_measurements": {"summary": "Barriers for holes were compared with 18 photoemission values from three groups, mostly of simple oxides on GaN. A change of insulator within one group's values was 0.63 eV off, against 1.03 eV for predicting no change, but among the metal oxides alone it was hardly better than predicting no change. Barriers for electrons failed the same check (1.6 eV off, no better than no change), and oxynitrides, the interface's own dipole and the other properties are unchecked.", "properties": {"barrier for holes": {"bar": "missed, with an error in a change of 0.63 eV, where 0.5 was allowed and predicting no change gives 1.03", "least_change_taken_as_resolved": "0.65 eV"}}, "failed": {"barrier for electrons": "an error in a change of 1.63 eV, against a bar of 0.50 and 1.60 for predicting no change"}}, "known_limit": "Against 12 measured cases on GaN and SiC, ten of this method's conduction edges were within about 0.8 eV, as often high as low. MgO's was about 3 eV too low, and that of an oxide of Al and Ti 1.5 eV too high. So a change in the barrier for electrons between insulators was no better than predicting none.", "caveats": ["By our own rule, a cell is partly crystallised if its cations' strongest Bragg peak is over half a perfect crystal's. Glassy ones have 0.15 to 0.4 of it, and some lie between.", "The hybrid's gaps of these glasses can miss those of real films by about 2 eV either way. Silica's is 9.9 eV against a measured 8.9 (Afanas'ev and Stesmans, 2000), and MgO's barriers on GaN are 2.3 eV for holes and 0.1 for electrons, against a measured 1.2 and 2.8 (Supardan and colleagues, 2019)."], "against_photoemission": "This very pair wasn't compared. In the check's TiO₂ on GaN, the insulator's conduction edge over the channel's valence edge is 0.53 eV above one group's measured value, and the barrier for holes is 0.34 eV above one group's measured value. This design may miss by another amount.", "quench_ps": 14.1, "partly_crystallised": false, "strongest_bragg_peak_of_the_cations": 0.213, "barriers_ev": {"electrons": 0.413, "holes": 1.083}, "r2scan_gap_at_one_k_point_ev": 2.413, "largest_force_left_ev_angstrom": 0.078, "structure_from_learned_potential": {"lattice_angstrom": [[9.567, 5.524, 0.0], [-9.567, 5.524, 0.0], [0.0, 0.0, 46.069]], "sites_fractional": [["Ga", 0.9937, 0.493, 0.6103], ["Ga", 0.1632, 0.8348, 0.6114], ["Ga", 0.9993, 0.0015, 0.6073], ["Ga", 0.1634, 0.3321, 0.6101], ["Ga", 0.3388, 0.671, 0.6125], ["Ga", 0.3334, 0.1699, 0.6084], ["Ga", 0.5005, 0.4995, 0.6074], ["Ga", 0.6692, 0.8323, 0.6075], ["Ga", 0.5031, 0.0042, 0.6094], ["Ga", 0.6653, 0.3349, 0.6067], ["Ga", 0.8329, 0.6642, 0.6077], ["Ga", 0.8326, 0.1645, 0.6074], ["N", 0.1659, 0.6656, 0.5988], ["N", 0.3327, 1.0, 0.5964], ["N", 0.1661, 0.1688, 0.5946], ["N", 0.3309, 0.5013, 0.5967], ["N", 0.5018, 0.8359, 0.5959], ["N", 0.4986, 0.3334, 0.5936], ["N", 0.6672, 0.6664, 0.5934], ["N", 0.8328, 0.9993, 0.5936], ["N", 0.668, 0.1682, 0.5944], ["N", 0.8351, 0.4997, 0.5939], ["N", 0.9991, 0.8334, 0.5948], ["N", 0.9989, 0.3323, 0.5945], ["Ga", 0.1666, 0.6664, 0.5544], ["Ga", 0.333, 0.9998, 0.5534], ["Ga", 0.1667, 0.1676, 0.5526], ["Ga", 0.3325, 0.5005, 0.5536], ["Ga", 0.4999, 0.8334, 0.5532], ["Ga", 0.4997, 0.3334, 0.552], ["Ga", 0.6671, 0.6668, 0.552], ["Ga", 0.8333, 0.9998, 0.5519], ["Ga", 0.6669, 0.1666, 0.5524], ["Ga", 0.8342, 0.5001, 0.5523], ["Ga", 0.0001, 0.8331, 0.5527], ["Ga", 0.0001, 0.3335, 0.5527], ["N", 0.0, 0.5, 0.5388], ["N", 0.1667, 0.8333, 0.5388], ["N", 0.0, 0.0, 0.5388], ["N", 0.1667, 0.3333, 0.5388], ["N", 0.3333, 0.6667, 0.5388], ["N", 0.3333, 0.1667, 0.5388], ["N", 0.5, 0.5, 0.5388], ["N", 0.6667, 0.8333, 0.5388], ["N", 0.5, 0.0, 0.5388], ["N", 0.6667, 0.3333, 0.5388], ["N", 0.8333, 0.6667, 0.5388], ["N", 0.8333, 0.1667, 0.5388], ["Ga", 0.0, 0.5, 0.4963], ["Ga", 0.1667, 0.8333, 0.4963], ["Ga", 0.0, 0.0, 0.4963], ["Ga", 0.1667, 0.3333, 0.4963], ["Ga", 0.3333, 0.6667, 0.4963], ["Ga", 0.3333, 0.1667, 0.4963], ["Ga", 0.5, 0.5, 0.4963], ["Ga", 0.6667, 0.8333, 0.4963], ["Ga", 0.5, 0.0, 0.4963], ["Ga", 0.6667, 0.3333, 0.4963], ["Ga", 0.8333, 0.6667, 0.4963], ["Ga", 0.8333, 0.1667, 0.4963], ["N", 0.1667, 0.6667, 0.4824], ["N", 0.3333, 1.0, 0.4824], ["N", 0.1667, 0.1667, 0.4824], ["N", 0.3333, 0.5, 0.4824], ["N", 0.5, 0.8333, 0.4824], ["N", 0.5, 0.3333, 0.4824], ["N", 0.6667, 0.6667, 0.4824], ["N", 0.8333, 1.0, 0.4824], ["N", 0.6667, 0.1667, 0.4824], ["N", 0.8333, 0.5, 0.4824], ["N", 0.0, 0.8333, 0.4824], ["N", 1.0, 0.3333, 0.4824], ["Ga", 0.1667, 0.6667, 0.4399], ["Ga", 0.3333, 1.0, 0.4399], ["Ga", 0.1667, 0.1667, 0.4399], ["Ga", 0.3333, 0.5, 0.4399], ["Ga", 0.5, 0.8333, 0.4399], ["Ga", 0.5, 0.3333, 0.4399], ["Ga", 0.6667, 0.6667, 0.4399], ["Ga", 0.8333, 1.0, 0.4399], ["Ga", 0.6667, 0.1667, 0.4399], ["Ga", 0.8333, 0.5, 0.4399], ["Ga", 0.0, 0.8333, 0.4399], ["Ga", 1.0, 0.3333, 0.4399], ["N", 0.0, 0.5, 0.426], ["N", 0.1667, 0.8333, 0.426], ["N", 0.0, 0.0, 0.426], ["N", 0.1667, 0.3333, 0.426], ["N", 0.3333, 0.6667, 0.426], ["N", 0.3333, 0.1667, 0.426], ["N", 0.5, 0.5, 0.426], ["N", 0.6667, 0.8333, 0.426], ["N", 0.5, 0.0, 0.426], ["N", 0.6667, 0.3333, 0.426], ["N", 0.8333, 0.6667, 0.426], ["N", 0.8333, 0.1667, 0.426], ["Ga", 0.0, 0.5, 0.3835], ["Ga", 0.1667, 0.8333, 0.3835], ["Ga", 0.0, 0.0, 0.3835], ["Ga", 0.1667, 0.3333, 0.3835], ["Ga", 0.3333, 0.6667, 0.3835], ["Ga", 0.3333, 0.1667, 0.3835], ["Ga", 0.5, 0.5, 0.3835], ["Ga", 0.6667, 0.8333, 0.3835], ["Ga", 0.5, 0.0, 0.3835], ["Ga", 0.6667, 0.3333, 0.3835], ["Ga", 0.8333, 0.6667, 0.3835], ["Ga", 0.8333, 0.1667, 0.3835], ["N", 0.1667, 0.6667, 0.3696], ["N", 0.3333, 1.0, 0.3696], ["N", 0.1667, 0.1667, 0.3696], ["N", 0.3333, 0.5, 0.3696], ["N", 0.5, 0.8333, 0.3696], ["N", 0.5, 0.3333, 0.3696], ["N", 0.6667, 0.6667, 0.3696], ["N", 0.8333, 1.0, 0.3696], ["N", 0.6667, 0.1667, 0.3696], ["N", 0.8333, 0.5, 0.3696], ["N", 0.0, 0.8333, 0.3696], ["N", 1.0, 0.3333, 0.3696], ["H", 0.3333, 1.0, 0.3475], ["H", 0.1667, 0.1667, 0.3475], ["H", 0.3333, 0.5, 0.3475], ["H", 0.5, 0.8333, 0.3475], ["H", 0.6667, 0.6667, 0.3475], ["H", 0.6667, 0.1667, 0.3475], ["H", 0.8333, 0.5, 0.3475], ["H", 0.0, 0.8333, 0.3475], ["H", 1.0, 0.3333, 0.3475], ["Ga", 0.9986, 0.5047, 0.999], ["Ga", 0.1711, 0.8376, 0.9999], ["Ga", 0.0025, 0.0019, 0.9985], ["Ga", 0.1649, 0.3318, 0.001], ["Ga", 0.3338, 0.6655, 0.0006], ["Ga", 0.3367, 0.1689, 0.0018], ["Ga", 0.5006, 0.5001, 0.0026], ["Ga", 0.6704, 0.8324, 0.9987], ["Ga", 0.5037, 0.0001, 0.9994], ["Ga", 0.6701, 0.3431, 0.9989], ["Ga", 0.8405, 0.6738, 0.001], ["Ga", 0.8355, 0.1681, 0.0011], ["N", 0.1679, 0.6676, 0.0137], ["N", 0.3402, 0.0034, 0.0142], ["N", 0.1676, 0.1671, 0.0139], ["N", 0.3313, 0.4988, 0.0149], ["N", 0.5023, 0.8312, 0.0134], ["N", 0.5027, 0.3344, 0.015], ["N", 0.6692, 0.6678, 0.0138], ["N", 0.8357, 0.0001, 0.014], ["N", 0.6693, 0.1736, 0.0127], ["N", 0.8346, 0.5041, 0.0143], ["N", 0.0061, 0.8402, 0.0145], ["N", 0.0004, 0.3377, 0.0133], ["Ga", 0.1666, 0.6667, 0.056], ["Ga", 0.3344, 1.0, 0.0563], ["Ga", 0.1662, 0.1661, 0.0563], ["Ga", 0.3327, 0.4999, 0.0568], ["Ga", 0.5006, 0.833, 0.056], ["Ga", 0.5009, 0.3332, 0.0569], ["Ga", 0.6675, 0.6676, 0.0563], ["Ga", 0.8339, 0.9994, 0.0561], ["Ga", 0.6667, 0.1679, 0.0557], ["Ga", 0.8334, 0.5002, 0.0563], ["Ga", 0.0013, 0.8349, 0.0563], ["Ga", 0.0001, 0.3345, 0.0561], ["N", 0.0, 0.5, 0.0703], ["N", 0.1667, 0.8333, 0.0703], ["N", 0.0, 0.0, 0.0703], ["N", 0.1667, 0.3333, 0.0703], ["N", 0.3333, 0.6667, 0.0703], ["N", 0.3333, 0.1667, 0.0703], ["N", 0.5, 0.5, 0.0703], ["N", 0.6667, 0.8333, 0.0703], ["N", 0.5, 0.0, 0.0703], ["N", 0.6667, 0.3333, 0.0703], ["N", 0.8333, 0.6667, 0.0703], ["N", 0.8333, 0.1667, 0.0703], ["Ga", 0.0, 0.5, 0.1127], ["Ga", 0.1667, 0.8333, 0.1127], ["Ga", 0.0, 0.0, 0.1127], ["Ga", 0.1667, 0.3333, 0.1127], ["Ga", 0.3333, 0.6667, 0.1127], ["Ga", 0.3333, 0.1667, 0.1127], ["Ga", 0.5, 0.5, 0.1127], ["Ga", 0.6667, 0.8333, 0.1127], ["Ga", 0.5, 0.0, 0.1127], ["Ga", 0.6667, 0.3333, 0.1127], ["Ga", 0.8333, 0.6667, 0.1127], ["Ga", 0.8333, 0.1667, 0.1127], ["N", 0.1667, 0.6667, 0.1266], ["N", 0.3333, 1.0, 0.1266], ["N", 0.1667, 0.1667, 0.1266], ["N", 0.3333, 0.5, 0.1266], ["N", 0.5, 0.8333, 0.1266], ["N", 0.5, 0.3333, 0.1266], ["N", 0.6667, 0.6667, 0.1266], ["N", 0.8333, 1.0, 0.1266], ["N", 0.6667, 0.1667, 0.1266], ["N", 0.8333, 0.5, 0.1266], ["N", 0.0, 0.8333, 0.1266], ["N", 1.0, 0.3333, 0.1266], ["Ga", 0.1667, 0.6667, 0.1691], ["Ga", 0.3333, 1.0, 0.1691], ["Ga", 0.1667, 0.1667, 0.1691], ["Ga", 0.3333, 0.5, 0.1691], ["Ga", 0.5, 0.8333, 0.1691], ["Ga", 0.5, 0.3333, 0.1691], ["Ga", 0.6667, 0.6667, 0.1691], ["Ga", 0.8333, 1.0, 0.1691], ["Ga", 0.6667, 0.1667, 0.1691], ["Ga", 0.8333, 0.5, 0.1691], ["Ga", 0.0, 0.8333, 0.1691], ["Ga", 1.0, 0.3333, 0.1691], ["N", 0.0, 0.5, 0.183], ["N", 0.1667, 0.8333, 0.183], ["N", 0.0, 0.0, 0.183], ["N", 0.1667, 0.3333, 0.183], ["N", 0.3333, 0.6667, 0.183], ["N", 0.3333, 0.1667, 0.183], ["N", 0.5, 0.5, 0.183], ["N", 0.6667, 0.8333, 0.183], ["N", 0.5, 0.0, 0.183], ["N", 0.6667, 0.3333, 0.183], ["N", 0.8333, 0.6667, 0.183], ["N", 0.8333, 0.1667, 0.183], ["Ga", 0.0, 0.5, 0.2255], ["Ga", 0.1667, 0.8333, 0.2255], ["Ga", 0.0, 0.0, 0.2255], ["Ga", 0.1667, 0.3333, 0.2255], ["Ga", 0.3333, 0.6667, 0.2255], ["Ga", 0.3333, 0.1667, 0.2255], ["Ga", 0.5, 0.5, 0.2255], ["Ga", 0.6667, 0.8333, 0.2255], ["Ga", 0.5, 0.0, 0.2255], ["Ga", 0.6667, 0.3333, 0.2255], ["Ga", 0.8333, 0.6667, 0.2255], ["Ga", 0.8333, 0.1667, 0.2255], ["N", 0.1667, 0.6667, 0.2394], ["N", 0.3333, 1.0, 0.2394], ["N", 0.1667, 0.1667, 0.2394], ["N", 0.3333, 0.5, 0.2394], ["N", 0.5, 0.8333, 0.2394], ["N", 0.5, 0.3333, 0.2394], ["N", 0.6667, 0.6667, 0.2394], ["N", 0.8333, 1.0, 0.2394], ["N", 0.6667, 0.1667, 0.2394], ["N", 0.8333, 0.5, 0.2394], ["N", 0.0, 0.8333, 0.2394], ["N", 1.0, 0.3333, 0.2394], ["H", 0.3333, 1.0, 0.2615], ["H", 0.1667, 0.1667, 0.2615], ["H", 0.3333, 0.5, 0.2615], ["H", 0.5, 0.8333, 0.2615], ["H", 0.6667, 0.6667, 0.2615], ["H", 0.6667, 0.1667, 0.2615], ["H", 0.8333, 0.5, 0.2615], ["H", 0.0, 0.8333, 0.2615], ["H", 1.0, 0.3333, 0.2615], ["O", 0.3652, 0.0266, 0.8547], ["O", 0.7911, 0.406, 0.9082], ["O", 0.6752, 0.9799, 0.6937], ["Ti", 0.3968, 0.8694, 0.8384], ["Mg", 0.7222, 0.9646, 0.8759], ["Ti", 0.6037, 0.1552, 0.7805], ["O", 0.4283, 0.9222, 0.7013], ["O", 0.2488, 0.2082, 0.796], ["Ti", 0.0851, 0.5942, 0.7173], ["O", 0.5267, 0.5312, 0.6463], ["O", 0.5077, 0.3726, 0.7449], ["O", 0.8387, 0.9818, 0.9151], ["Ti", 0.3282, 0.9018, 0.7351], ["Ti", 0.7503, 0.8103, 0.77], ["O", 0.0209, 0.555, 0.8069], ["O", 0.0302, 0.3043, 0.8037], ["O", 0.6597, 0.3443, 0.6462], ["Ti", 0.5575, 0.5329, 0.7254], ["O", 0.409, 0.3947, 0.9152], ["O", 0.6199, 0.2105, 0.8639], ["O", 0.3675, 0.7259, 0.815], ["O", 0.2965, 0.9168, 0.9054], ["O", 0.3833, 0.7145, 0.6516], ["O", 0.8907, 0.843, 0.6911], ["Ti", 0.4799, 0.056, 0.8916], ["O", 0.1914, 0.4944, 0.764], ["O", 0.6608, 0.0795, 0.9065], ["Mg", 0.1741, 0.6811, 0.9433], ["Ti", 0.6737, 0.6522, 0.6655], ["Ti", 0.3891, 0.6674, 0.7793], ["O", 0.9376, 0.1423, 0.6974], ["O", 0.7066, 0.8304, 0.6473], ["O", 0.0442, 0.6557, 0.9102], ["Ti", 0.863, 0.8269, 0.9319], ["O", 0.4656, 0.4733, 0.9635], ["O", 0.9411, 0.264, 0.9105], ["Ti", 0.9573, 0.4047, 0.7759], ["Ti", 0.825, 0.9936, 0.6715], ["Ti", 0.1184, 0.8107, 0.8889], ["O", 0.2927, 0.6464, 0.7088], ["O", 0.1972, 0.8506, 0.9613], ["O", 0.0197, 0.0123, 0.9577], ["Ti", 0.6984, 0.0049, 0.9427], ["O", 0.7709, 0.2731, 0.6908], ["Mg", 0.8706, 0.6837, 0.716], ["O", 0.1504, 0.2984, 0.8559], ["O", 0.3657, 0.801, 0.76], ["O", 0.1945, 0.0753, 0.6962], ["O", 0.7013, 0.8433, 0.9583], ["O", 0.4822, 0.1919, 0.9132], ["O", 0.3322, 0.2135, 0.6465], ["O", 0.8147, 0.9729, 0.7498], ["O", 0.8413, 0.1374, 0.6474], ["Ti", 0.351, 0.2315, 0.6842], ["Ti", 0.4479, 0.7593, 0.6874], ["O", 0.0868, 0.4211, 0.7047], ["O", 0.661, 0.5739, 0.8289], ["Ti", 0.8592, 0.5529, 0.9334], ["O", 0.3591, 0.0646, 0.754], ["O", 0.2075, 0.746, 0.8553], ["O", 0.9639, 0.7185, 0.8544], ["O", 0.1572, 0.3246, 0.9598], ["Ti", 0.8175, 0.7434, 0.8365], ["Ti", 0.2595, 0.4503, 0.725], ["O", 0.9415, 0.4331, 0.6493], ["Ti", 0.0659, 0.9342, 0.6731], ["Ti", 0.0348, 0.6023, 0.8431], ["Ti", 0.0115, 0.1601, 0.9307], ["Ti", 0.3692, 0.2259, 0.7662], ["O", 0.795, 0.6659, 0.9126], ["O", 0.5505, 0.9899, 0.9614], ["O", 0.4871, 0.1926, 0.6939], ["O", 0.4309, 0.3054, 0.847], ["O", 0.1257, 0.3334, 0.6494], ["O", 0.9612, 0.4226, 0.8605], ["Ti", 0.8069, 0.1098, 0.7305], ["Ti", 0.284, 0.3824, 0.8857], ["O", 0.9268, 0.2615, 0.7502], ["O", 0.5125, 0.9011, 0.8672], ["O", 0.6393, 0.1016, 0.7455], ["O", 0.8616, 0.8242, 0.8], ["O", 0.6898, 0.5289, 0.6955], ["O", 0.1406, 0.8577, 0.6503], ["Ti", 0.2002, 0.3389, 0.7863], ["O", 0.367, 0.4848, 0.8012], ["O", 0.9989, 0.0141, 0.6476], ["O", 0.9658, 0.5263, 0.7482], ["O", 0.817, 0.6353, 0.6471], ["O", 0.8374, 0.1496, 0.858], ["O", 0.4163, 0.5294, 0.8632], ["O", 0.3655, 0.4023, 0.7007], ["O", 0.3494, 0.1772, 0.9612], ["Ti", 0.5794, 0.0991, 0.6841], ["O", 0.7749, 0.2938, 0.7903], ["O", 0.7701, 0.8394, 0.8572], ["O", 0.6666, 0.3934, 0.959], ["O", 0.5653, 0.6845, 0.6958], ["O", 0.9838, 0.5315, 0.9595], ["Ti", 0.8098, 0.2708, 0.8899], ["O", 0.0406, 0.8954, 0.9098], ["Ti", 0.4747, 0.4759, 0.8328], ["Ti", 0.9862, 0.3081, 0.6718], ["Ti", 0.7873, 0.4326, 0.6727], ["O", 0.3125, 0.63, 0.96], ["O", 0.8691, 0.7053, 0.9617], ["Ti", 0.9949, 0.287, 0.8435], ["O", 0.5341, 0.0405, 0.6486], ["O", 0.8447, 0.1459, 0.9612], ["O", 0.511, 0.2521, 0.7947], ["O", 0.7288, 0.6687, 0.7449], ["O", 0.1498, 0.193, 0.9086], ["O", 0.5812, 0.7626, 0.7831], ["O", 0.24, 0.4855, 0.9086], ["Mg", 0.1992, 0.0045, 0.9392], ["Ti", 0.494, 0.1863, 0.8363], ["O", 0.4324, 0.5743, 0.7442], ["Ti", 0.315, 0.4752, 0.944], ["Ti", 0.4894, 0.3201, 0.9403], ["O", 0.9572, 0.5894, 0.6936], ["O", 0.5177, 0.034, 0.8118], ["O", 0.1472, 0.788, 0.7254], ["O", 0.2344, 0.295, 0.7486]]}, "structure_after_r2scan": {"lattice_angstrom": [[9.567, 5.524, 0.0], [-9.567, 5.524, 0.0], [0.0, 0.0, 46.069]], "sites_fractional": [["Ga", 0.994, 0.4922, 0.6106], ["Ga", 0.1639, 0.8338, 0.6113], ["Ga", 0.0002, 0.0007, 0.607], ["Ga", 0.1645, 0.3319, 0.6098], ["Ga", 0.3379, 0.6695, 0.6123], ["Ga", 0.3341, 0.1692, 0.6082], ["Ga", 0.5002, 0.4988, 0.607], ["Ga", 0.6692, 0.8316, 0.6078], ["Ga", 0.5034, 0.0028, 0.6094], ["Ga", 0.6655, 0.3339, 0.6069], ["Ga", 0.8331, 0.6635, 0.6079], ["Ga", 0.8335, 0.1639, 0.6076], ["N", 0.1656, 0.6645, 0.5986], ["N", 0.3335, 0.9993, 0.5964], ["N", 0.1668, 0.1683, 0.5947], ["N", 0.3312, 0.5008, 0.5964], ["N", 0.5018, 0.8346, 0.5959], ["N", 0.4993, 0.333, 0.5936], ["N", 0.6676, 0.6661, 0.5936], ["N", 0.8331, 0.9985, 0.5938], ["N", 0.6687, 0.1674, 0.5946], ["N", 0.8354, 0.4988, 0.5942], ["N", 0.9997, 0.8327, 0.5949], ["N", 0.9993, 0.3318, 0.5947], ["Ga", 0.1665, 0.6662, 0.5544], ["Ga", 0.3332, 0.9996, 0.5534], ["Ga", 0.1669, 0.1676, 0.5525], ["Ga", 0.3325, 0.5004, 0.5534], ["Ga", 0.5, 0.8333, 0.5532], ["Ga", 0.4999, 0.3334, 0.552], ["Ga", 0.6673, 0.6669, 0.5521], ["Ga", 0.8332, 0.9997, 0.552], ["Ga", 0.667, 0.1666, 0.5525], ["Ga", 0.8342, 0.5001, 0.5524], ["Ga", 0.0001, 0.833, 0.5527], ["Ga", 0.0001, 0.3336, 0.5527], ["N", 0.0, 0.5, 0.5388], ["N", 0.1667, 0.8333, 0.5388], ["N", 0.0, 0.0, 0.5388], ["N", 0.1667, 0.3333, 0.5388], ["N", 0.3333, 0.6667, 0.5388], ["N", 0.3333, 0.1667, 0.5388], ["N", 0.5, 0.5, 0.5388], ["N", 0.6667, 0.8333, 0.5388], ["N", 0.5, 0.0, 0.5388], ["N", 0.6667, 0.3333, 0.5388], ["N", 0.8333, 0.6667, 0.5388], ["N", 0.8333, 0.1667, 0.5388], ["Ga", 0.0, 0.5, 0.4963], ["Ga", 0.1667, 0.8333, 0.4963], ["Ga", 0.0, 0.0, 0.4963], ["Ga", 0.1667, 0.3333, 0.4963], ["Ga", 0.3333, 0.6667, 0.4963], ["Ga", 0.3333, 0.1667, 0.4963], ["Ga", 0.5, 0.5, 0.4963], ["Ga", 0.6667, 0.8333, 0.4963], ["Ga", 0.5, 0.0, 0.4963], ["Ga", 0.6667, 0.3333, 0.4963], ["Ga", 0.8333, 0.6667, 0.4963], ["Ga", 0.8333, 0.1667, 0.4963], ["N", 0.1667, 0.6667, 0.4824], ["N", 0.3333, 1.0, 0.4824], ["N", 0.1667, 0.1667, 0.4824], ["N", 0.3333, 0.5, 0.4824], ["N", 0.5, 0.8333, 0.4824], ["N", 0.5, 0.3333, 0.4824], ["N", 0.6667, 0.6667, 0.4824], ["N", 0.8333, 1.0, 0.4824], ["N", 0.6667, 0.1667, 0.4824], ["N", 0.8333, 0.5, 0.4824], ["N", 0.0, 0.8333, 0.4824], ["N", 1.0, 0.3333, 0.4824], ["Ga", 0.1667, 0.6667, 0.4399], ["Ga", 0.3333, 1.0, 0.4399], ["Ga", 0.1667, 0.1667, 0.4399], ["Ga", 0.3333, 0.5, 0.4399], ["Ga", 0.5, 0.8333, 0.4399], ["Ga", 0.5, 0.3333, 0.4399], ["Ga", 0.6667, 0.6667, 0.4399], ["Ga", 0.8333, 1.0, 0.4399], ["Ga", 0.6667, 0.1667, 0.4399], ["Ga", 0.8333, 0.5, 0.4399], ["Ga", 0.0, 0.8333, 0.4399], ["Ga", 1.0, 0.3333, 0.4399], ["N", 0.0, 0.5, 0.426], ["N", 0.1667, 0.8333, 0.426], ["N", 0.0, 0.0, 0.426], ["N", 0.1667, 0.3333, 0.426], ["N", 0.3333, 0.6667, 0.426], ["N", 0.3333, 0.1667, 0.426], ["N", 0.5, 0.5, 0.426], ["N", 0.6667, 0.8333, 0.426], ["N", 0.5, 0.0, 0.426], ["N", 0.6667, 0.3333, 0.426], ["N", 0.8333, 0.6667, 0.426], ["N", 0.8333, 0.1667, 0.426], ["Ga", 0.0, 0.5, 0.3835], ["Ga", 0.1667, 0.8333, 0.3835], ["Ga", 0.0, 0.0, 0.3835], ["Ga", 0.1667, 0.3333, 0.3835], ["Ga", 0.3333, 0.6667, 0.3835], ["Ga", 0.3333, 0.1667, 0.3835], ["Ga", 0.5, 0.5, 0.3835], ["Ga", 0.6667, 0.8333, 0.3835], ["Ga", 0.5, 0.0, 0.3835], ["Ga", 0.6667, 0.3333, 0.3835], ["Ga", 0.8333, 0.6667, 0.3835], ["Ga", 0.8333, 0.1667, 0.3835], ["N", 0.1667, 0.6667, 0.3696], ["N", 0.3333, 1.0, 0.3696], ["N", 0.1667, 0.1667, 0.3696], ["N", 0.3333, 0.5, 0.3696], ["N", 0.5, 0.8333, 0.3696], ["N", 0.5, 0.3333, 0.3696], ["N", 0.6667, 0.6667, 0.3696], ["N", 0.8333, 1.0, 0.3696], ["N", 0.6667, 0.1667, 0.3696], ["N", 0.8333, 0.5, 0.3696], ["N", 0.0, 0.8333, 0.3696], ["N", 1.0, 0.3333, 0.3696], ["H", 0.3333, 1.0, 0.3475], ["H", 0.1667, 0.1667, 0.3475], ["H", 0.3333, 0.5, 0.3475], ["H", 0.5, 0.8333, 0.3475], ["H", 0.6667, 0.6667, 0.3475], ["H", 0.6667, 0.1667, 0.3475], ["H", 0.8333, 0.5, 0.3475], ["H", 0.0, 0.8333, 0.3475], ["H", 1.0, 0.3333, 0.3475], ["Ga", 0.9943, 0.5023, 0.9992], ["Ga", 0.1677, 0.8347, 1.0], ["Ga", 0.9996, 0.0007, 0.9985], ["Ga", 0.1617, 0.3301, 0.001], ["Ga", 0.3302, 0.6638, 0.0008], ["Ga", 0.3334, 0.1673, 0.0014], ["Ga", 0.4973, 0.499, 0.0021], ["Ga", 0.6674, 0.831, 0.999], ["Ga", 0.5007, 0.9986, 0.9995], ["Ga", 0.6661, 0.3426, 0.9986], ["Ga", 0.8376, 0.6729, 0.0013], ["Ga", 0.8319, 0.1659, 0.0012], ["N", 0.1641, 0.6652, 0.014], ["N", 0.337, 0.0018, 0.0139], ["N", 0.165, 0.1658, 0.0139], ["N", 0.3286, 0.497, 0.0149], ["N", 0.4997, 0.83, 0.0135], ["N", 0.4991, 0.3332, 0.0147], ["N", 0.6659, 0.6662, 0.0138], ["N", 0.8329, 0.9985, 0.0141], ["N", 0.6664, 0.1727, 0.0125], ["N", 0.8309, 0.5027, 0.0144], ["N", 0.0037, 0.8393, 0.0146], ["N", 0.9972, 0.3357, 0.0133], ["Ga", 0.1661, 0.6664, 0.0561], ["Ga", 0.334, 0.9999, 0.0562], ["Ga", 0.1659, 0.1659, 0.0563], ["Ga", 0.3324, 0.4997, 0.0568], ["Ga", 0.5003, 0.8328, 0.056], ["Ga", 0.5004, 0.3331, 0.0567], ["Ga", 0.6669, 0.6672, 0.0563], ["Ga", 0.8337, 0.9992, 0.0562], ["Ga", 0.6663, 0.168, 0.0556], ["Ga", 0.8329, 0.5, 0.0564], ["Ga", 0.0011, 0.8349, 0.0564], ["Ga", 0.9997, 0.3343, 0.0561], ["N", 0.0, 0.5, 0.0703], ["N", 0.1667, 0.8333, 0.0703], ["N", 0.0, 0.0, 0.0703], ["N", 0.1667, 0.3333, 0.0703], ["N", 0.3333, 0.6667, 0.0703], ["N", 0.3333, 0.1667, 0.0703], ["N", 0.5, 0.5, 0.0703], ["N", 0.6667, 0.8333, 0.0703], ["N", 0.5, 0.0, 0.0703], ["N", 0.6667, 0.3333, 0.0703], ["N", 0.8333, 0.6667, 0.0703], ["N", 0.8333, 0.1667, 0.0703], ["Ga", 0.0, 0.5, 0.1127], ["Ga", 0.1667, 0.8333, 0.1127], ["Ga", 0.0, 0.0, 0.1127], ["Ga", 0.1667, 0.3333, 0.1127], ["Ga", 0.3333, 0.6667, 0.1127], ["Ga", 0.3333, 0.1667, 0.1127], ["Ga", 0.5, 0.5, 0.1127], ["Ga", 0.6667, 0.8333, 0.1127], ["Ga", 0.5, 0.0, 0.1127], ["Ga", 0.6667, 0.3333, 0.1127], ["Ga", 0.8333, 0.6667, 0.1127], ["Ga", 0.8333, 0.1667, 0.1127], ["N", 0.1667, 0.6667, 0.1266], ["N", 0.3333, 1.0, 0.1266], ["N", 0.1667, 0.1667, 0.1266], ["N", 0.3333, 0.5, 0.1266], ["N", 0.5, 0.8333, 0.1266], ["N", 0.5, 0.3333, 0.1266], ["N", 0.6667, 0.6667, 0.1266], ["N", 0.8333, 1.0, 0.1266], ["N", 0.6667, 0.1667, 0.1266], ["N", 0.8333, 0.5, 0.1266], ["N", 0.0, 0.8333, 0.1266], ["N", 1.0, 0.3333, 0.1266], ["Ga", 0.1667, 0.6667, 0.1691], ["Ga", 0.3333, 1.0, 0.1691], ["Ga", 0.1667, 0.1667, 0.1691], ["Ga", 0.3333, 0.5, 0.1691], ["Ga", 0.5, 0.8333, 0.1691], ["Ga", 0.5, 0.3333, 0.1691], ["Ga", 0.6667, 0.6667, 0.1691], ["Ga", 0.8333, 1.0, 0.1691], ["Ga", 0.6667, 0.1667, 0.1691], ["Ga", 0.8333, 0.5, 0.1691], ["Ga", 0.0, 0.8333, 0.1691], ["Ga", 1.0, 0.3333, 0.1691], ["N", 0.0, 0.5, 0.183], ["N", 0.1667, 0.8333, 0.183], ["N", 0.0, 0.0, 0.183], ["N", 0.1667, 0.3333, 0.183], ["N", 0.3333, 0.6667, 0.183], ["N", 0.3333, 0.1667, 0.183], ["N", 0.5, 0.5, 0.183], ["N", 0.6667, 0.8333, 0.183], ["N", 0.5, 0.0, 0.183], ["N", 0.6667, 0.3333, 0.183], ["N", 0.8333, 0.6667, 0.183], ["N", 0.8333, 0.1667, 0.183], ["Ga", 0.0, 0.5, 0.2255], ["Ga", 0.1667, 0.8333, 0.2255], ["Ga", 0.0, 0.0, 0.2255], ["Ga", 0.1667, 0.3333, 0.2255], ["Ga", 0.3333, 0.6667, 0.2255], ["Ga", 0.3333, 0.1667, 0.2255], ["Ga", 0.5, 0.5, 0.2255], ["Ga", 0.6667, 0.8333, 0.2255], ["Ga", 0.5, 0.0, 0.2255], ["Ga", 0.6667, 0.3333, 0.2255], ["Ga", 0.8333, 0.6667, 0.2255], ["Ga", 0.8333, 0.1667, 0.2255], ["N", 0.1667, 0.6667, 0.2394], ["N", 0.3333, 1.0, 0.2394], ["N", 0.1667, 0.1667, 0.2394], ["N", 0.3333, 0.5, 0.2394], ["N", 0.5, 0.8333, 0.2394], ["N", 0.5, 0.3333, 0.2394], ["N", 0.6667, 0.6667, 0.2394], ["N", 0.8333, 1.0, 0.2394], ["N", 0.6667, 0.1667, 0.2394], ["N", 0.8333, 0.5, 0.2394], ["N", 0.0, 0.8333, 0.2394], ["N", 1.0, 0.3333, 0.2394], ["H", 0.3333, 1.0, 0.2615], ["H", 0.1667, 0.1667, 0.2615], ["H", 0.3333, 0.5, 0.2615], ["H", 0.5, 0.8333, 0.2615], ["H", 0.6667, 0.6667, 0.2615], ["H", 0.6667, 0.1667, 0.2615], ["H", 0.8333, 0.5, 0.2615], ["H", 0.0, 0.8333, 0.2615], ["H", 1.0, 0.3333, 0.2615], ["O", 0.3587, 0.0081, 0.8538], ["O", 0.7761, 0.3995, 0.9094], ["O", 0.6891, 0.9862, 0.6954], ["Ti", 0.3975, 0.8524, 0.8411], ["Mg", 0.7252, 0.9687, 0.8758], ["Ti", 0.6425, 0.1369, 0.7868], ["O", 0.4386, 0.9145, 0.7023], ["O", 0.2757, 0.1906, 0.7957], ["Ti", 0.0851, 0.5848, 0.7184], ["O", 0.5227, 0.526, 0.6461], ["O", 0.5195, 0.3666, 0.7451], ["O", 0.8303, 0.9785, 0.9153], ["Ti", 0.3282, 0.8806, 0.7354], ["Ti", 0.7554, 0.8003, 0.7704], ["O", 0.0399, 0.5049, 0.8132], ["O", 0.0433, 0.2647, 0.8014], ["O", 0.6594, 0.3403, 0.6463], ["Ti", 0.5598, 0.5227, 0.7254], ["O", 0.3804, 0.3815, 0.9159], ["O", 0.6099, 0.1996, 0.8642], ["O", 0.3723, 0.7096, 0.8174], ["O", 0.2874, 0.9192, 0.9057], ["O", 0.3754, 0.7044, 0.6517], ["O", 0.8946, 0.8434, 0.6908], ["Ti", 0.4732, 0.0527, 0.8923], ["O", 0.1947, 0.472, 0.7663], ["O", 0.6533, 0.0768, 0.907], ["Mg", 0.1611, 0.6685, 0.9431], ["Ti", 0.6691, 0.6482, 0.665], ["Ti", 0.3938, 0.6549, 0.7816], ["O", 0.947, 0.1392, 0.6969], ["O", 0.7041, 0.8292, 0.6477], ["O", 0.0329, 0.651, 0.9103], ["Ti", 0.8518, 0.8208, 0.9326], ["O", 0.4613, 0.474, 0.9629], ["O", 0.9307, 0.2623, 0.9126], ["Ti", 0.9902, 0.3892, 0.7754], ["Ti", 0.8321, 0.9936, 0.671], ["Ti", 0.1075, 0.8057, 0.8894], ["O", 0.2917, 0.6413, 0.7106], ["O", 0.1859, 0.8397, 0.9613], ["O", 0.0136, 0.01, 0.9577], ["Ti", 0.6879, 0.9993, 0.9427], ["O", 0.7698, 0.2675, 0.6909], ["Mg", 0.8684, 0.6828, 0.7146], ["O", 0.1229, 0.331, 0.8555], ["O", 0.3578, 0.7804, 0.7624], ["O", 0.1966, 0.0707, 0.6963], ["O", 0.6933, 0.8387, 0.9585], ["O", 0.4757, 0.1925, 0.9126], ["O", 0.3354, 0.2063, 0.6467], ["O", 0.8292, 0.9629, 0.7496], ["O", 0.8453, 0.138, 0.6475], ["Ti", 0.3541, 0.2234, 0.6843], ["Ti", 0.4406, 0.746, 0.6876], ["O", 0.0926, 0.4152, 0.705], ["O", 0.6674, 0.5764, 0.8322], ["Ti", 0.8419, 0.5428, 0.9348], ["O", 0.3479, 0.0421, 0.7513], ["O", 0.2071, 0.7263, 0.8587], ["O", 0.9724, 0.7192, 0.8536], ["O", 0.1509, 0.3186, 0.9598], ["Ti", 0.8238, 0.7456, 0.8374], ["Ti", 0.2618, 0.4342, 0.7264], ["O", 0.945, 0.4331, 0.6499], ["Ti", 0.0692, 0.9327, 0.6727], ["Ti", 0.0373, 0.5913, 0.8456], ["Ti", 0.9994, 0.1543, 0.9305], ["Ti", 0.3915, 0.2093, 0.7658], ["O", 0.7803, 0.6588, 0.9135], ["O", 0.5403, 0.9853, 0.9612], ["O", 0.4886, 0.1827, 0.6945], ["O", 0.4381, 0.2955, 0.8433], ["O", 0.13, 0.3311, 0.6494], ["O", 0.9335, 0.4197, 0.8633], ["Ti", 0.8095, 0.0915, 0.7303], ["Ti", 0.2497, 0.3799, 0.8857], ["O", 0.9293, 0.2547, 0.7482], ["O", 0.5102, 0.8884, 0.8704], ["O", 0.6515, 0.0823, 0.7503], ["O", 0.8677, 0.8137, 0.7999], ["O", 0.6864, 0.525, 0.6949], ["O", 0.1423, 0.8533, 0.6504], ["Ti", 0.2167, 0.3165, 0.7873], ["O", 0.3788, 0.4732, 0.8022], ["O", 0.0008, 0.0122, 0.6473], ["O", 0.9906, 0.5245, 0.7524], ["O", 0.8169, 0.6374, 0.6473], ["O", 0.8316, 0.1564, 0.8576], ["O", 0.4055, 0.5099, 0.8651], ["O", 0.37, 0.3943, 0.701], ["O", 0.3408, 0.173, 0.9607], ["Ti", 0.5835, 0.0931, 0.684], ["O", 0.8138, 0.2658, 0.7998], ["O", 0.7822, 0.8499, 0.857], ["O", 0.6581, 0.3942, 0.959], ["O", 0.5645, 0.6808, 0.696], ["O", 0.9717, 0.5235, 0.9599], ["Ti", 0.8041, 0.2701, 0.8905], ["O", 0.0295, 0.8895, 0.9102], ["Ti", 0.4799, 0.4712, 0.8352], ["Ti", 0.992, 0.3061, 0.672], ["Ti", 0.788, 0.4257, 0.6729], ["O", 0.3024, 0.6247, 0.9609], ["O", 0.8625, 0.703, 0.9621], ["Ti", 0.966, 0.2967, 0.8369], ["O", 0.5371, 0.0311, 0.6487], ["O", 0.8346, 0.1382, 0.9615], ["O", 0.5374, 0.2266, 0.7927], ["O", 0.7303, 0.6603, 0.7449], ["O", 0.1296, 0.1918, 0.9053], ["O", 0.5867, 0.756, 0.7834], ["O", 0.2267, 0.4932, 0.9099], ["Mg", 0.192, 0.9941, 0.9395], ["Ti", 0.4901, 0.1664, 0.8352], ["O", 0.4313, 0.5615, 0.7445], ["Ti", 0.3055, 0.4706, 0.944], ["Ti", 0.476, 0.3186, 0.9395], ["O", 0.9455, 0.5726, 0.6968], ["O", 0.5314, 0.0125, 0.8155], ["O", 0.1487, 0.7789, 0.7243], ["O", 0.2417, 0.2794, 0.7488]]}, "definitions": "The barrier for holes is the channel's valence edge less the insulator's, and that for electrons is the insulator's conduction edge less the channel's. By our own rule, the glass's valence edge passes over one filled level for every 20 anions, which in oxides usually puts it 0.2 to 0.7 eV under the highest, and with nitrogen can put it further. Its conduction edge passes over up to as many empty levels that are spread over fewer than ten atoms.", "run_times": ["r²SCAN and HSE06 on the channel's crystal (4 atoms): 11 s on 16 vCPUs (Intel Xeon).", "melt, quench and vibrations of the glass with PET-MAD, 6 runs (107 atoms): 1,479 to 1,655 s each on 4 vCPUs (Intel Xeon).", "r²SCAN relaxation of the glass in the DFT code, 6 runs (107 atoms): 259 to 1,138 s each on 16 vCPUs (Intel Xeon).", "levels of the glass in the DFT code, once with HSE06 and twice with dielectric-dependent PBE0, 6 runs (107 atoms): 349 to 669 s each on 16 vCPUs (AMD EPYC, Intel Xeon).", "melt and quench of the insulator on the channel with PET-MAD, 10 runs (290 atoms): 891 to 1,621 s each on 16 vCPUs (AMD EPYC, Intel Xeon).", "r²SCAN relaxation of the stack in the DFT code, 10 runs (380 atoms): 381 to 941 s each on 16 vCPUs (AMD EPYC, Intel Xeon)."]}